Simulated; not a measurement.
{"formula": "AgMn2InTe4", "space_group": "I-42m", "property": "magnetic ordering temperature, exchange couplings and magnons", "method": {"name": "r²SCAN linear response, with a classical Monte Carlo", "program": "The DFT code and UppASD 6.0.2", "known_error": "On insulators it came within a fifth of the measured ordering temperature for 10 of 16 in our first test, but within a quarter for only 3 of 11 in a second, where it gave 0.5 to 5 times the measured one."}, "notes": ["The spins are turned slightly, with all the electrons free to relax, and the energy is mapped on E = −Σ J e·e over pairs of unit vectors, so a positive J favours parallel spins.", "The magnons are from linear spin-wave theory without anisotropy.", "The response is on a k-mesh of 75 points, with 92 empty bands and a smearing of 0.05 eV.", "The Curie–Weiss temperature is much rougher than an ordering temperature, and can have the wrong sign where couplings compete.", "A coupling's neighbours are the number of such pairs that an atom of its first site has, on average.", "With the same couplings, quantum spins S would have mean-field and Curie–Weiss temperatures (S + 1)/S times as large as these classical ones.", "For Cr, Mn, Fe and Ni, r²SCAN's couplings are about 1.1 to 1.7 times too strong (judging by Alaei et al., arXiv:2504.15764). Classical spins order too low, which partly hides that in the temperature.", "The values leave out spin–orbit coupling.", "The remaining notes are on the crystal's structure and ground state.", "Without a U, the gap in r²SCAN+rVV10 of a compound with moments on an open d shell can be several times too narrow.", "With spin–orbit coupling a gap in r²SCAN+rVV10 is usually too narrow, so it needn't be nearer the real one than the gap without.", "r²SCAN+rVV10 can choose the wrong magnetic order, or give one to a crystal that really has none."], "structure": {"cell": {"a": 6.384, "c": 12.572}, "sites": [["Ag", "2a", 0, 0, 0], ["Mn", "4d", 0, 0.5, 0.25], ["In", "2b", 0, 0, 0.5], ["Te", "8i", 0.2485, 0.2485, 0.1302]], "relaxed_in": "r²SCAN+rVV10", "starting_structure": "a calculated one from the Materials Project"}, "values": {"neel_temperature_K": 130, "mean_field_temperature_K": 201, "curie_weiss_temperature_K": -236, "model_keeps_the_order": true, "magnon_bandwidth_meV": 22, "fastest_magnon_speed_km_per_s": 11, "slowest_magnon_speed_km_per_s": 6.0, "mean_spins_with_what_they_induce_μB": {"Mn": 4.87}, "chief_couplings": [{"pair": "Mn–Mn", "distance_Å": 4.51, "neighbours": 4, "spins": "opposed", "J_meV": -12.1}, {"pair": "Mn–Mn", "distance_Å": 7.74, "neighbours": 8, "spins": "parallel", "J_meV": -0.5}, {"pair": "Mn–Mn", "distance_Å": 8.96, "neighbours": 8, "spins": "opposed", "J_meV": -1.2}]}, "ground_state": {"method": "r²SCAN+rVV10", "program": "dft", "energy_above_hull_meV_per_atom": 14, "magnetic_order": "antiferromagnetic"}, "notes_on_the_results": {"notes": ["In this calculation it is an insulator.", "All of one atom's couplings add up to: Mn +52.0 meV. In such a sum each counts as positive where it favours this order. The model fades them out between 7 and 14 Å, and each sum is of the faded ones, though the chief couplings are given whole. In the model, parallel spins lie 57 meV per spin above this order, with the structure held.", "In the model this order is stable against every small turn, so no spiral, canting or other order lies lower."]}, "run_times": {"this_property": ["r²SCAN single point (8 atoms, 75 k-points, spin-polarised, light settings): 14 s on 4 vCPUs (AMD EPYC).", "r²SCAN single point with exchange couplings (8 atoms, 75 k-points, spin-polarised): 53 s on 16 vCPUs (AMD EPYC).", "UppASD, classical Heisenberg Monte Carlo temperature scan with the model's ground state and spin waves (2 spins and 80 couplings per cell, supercells of some thousands of spins): 41 s on 16 vCPUs (Intel Xeon).", "Together these used 26 vCPU-minutes."]}}